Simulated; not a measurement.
{"formula": "CoV3O8", "space_group": "P1", "property": "effective masses", "method": {"name": "r²SCAN+U without spin–orbit coupling or phonons, as the bare bands' conductivity masses, averaged over each edge's carriers at 300 K", "program": "The DFT code and BoltzTraP2 26.3.1"}, "notes": ["A carrier's mass is the harmonic mean over directions.", "The distance to the next band is the least at one k-point, among the states within 0.1 eV of the edge.", "The moments are held in their order, which a real crystal may have lost at 300 K. Another order, even of nearly the same energy, can halve or double a heavy mass.", "Values are capped at 50 mₑ. A heavier mass is only rough, and the interpolation's noise can make it far too light.", "These masses can depend strongly on the U, and with the same U two codes differed by a quarter in one of our tests. Real carriers in such a crystal may hop as small polarons, which are left out.", "The remaining notes are on the crystal's structure and ground state.", "In our tests on oxides, the gap in r²SCAN with a U missed measured ones by 0.5 eV on average, and was about as often too wide as too narrow.", "r²SCAN+U can choose the wrong magnetic order, or give one to a crystal that really has none."], "caution": "Some of these results are doubtful; see the notes after them.", "structure": {"cell": {"a": 5.773, "b": 5.72, "c": 7.887, "alpha": 89.59, "beta": 89.69, "gamma": 89.62}, "sites": [["Co", "1a", 0, 0, 0], ["V", "1a", 0.0093, 0.5026, 0.7467], ["V", "1a", 0.4973, 0.9346, 0.2516], ["V", "1a", 0.5101, 0.4319, 0.4993], ["O", "1a", 0.0185, 0.772, 0.8229], ["O", "1a", 0.034, 0.3064, 0.901], ["O", "1a", 0.2367, 0.4649, 0.5965], ["O", "1a", 0.2349, 0.9484, 0.1676], ["O", "1a", 0.5204, 0.1483, 0.4122], ["O", "1a", 0.5418, 0.6545, 0.3458], ["O", "1a", 0.6998, 0.9797, 0.1059], ["O", "1a", 0.7432, 0.4595, 0.6409]], "relaxed_in": "r²SCAN+U (U = 2.3 eV on Co and 1 eV on V)", "starting_structure": "a calculated one from the Materials Project"}, "values": {"electron_mass_mₑ": 13, "electron_masses_by_direction_mₑ": {"at 12° from [110]": 7.7, "at 10° from [1−11]": 15, "at 14° from [1−1−1]": 32}, "electron_density_of_states_mass_mₑ": 7.2, "effective_density_of_conduction_states_at_300_K_per_cm3": 4.9e+20, "distance_to_the_next_conduction_band_of_its_spin_eV": 0.15, "hole_mass_mₑ": 6.3, "hole_masses_by_direction_mₑ": {"normal to the bc plane": 3.5, "along b": 5.7, "along c": "over 50"}, "hole_density_of_states_mass_mₑ": 7.0, "effective_density_of_valence_states_at_300_K_per_cm3": 4.7e+20, "distance_to_the_next_valence_band_of_its_spin_eV": 1.05}, "ground_state": {"method": "r²SCAN+U", "program": "dft", "energy_above_hull_meV_per_atom": 78, "magnetic_order": "antiferromagnetic"}, "notes_on_the_results": {"notes": ["Holes: 3.46 mₑ normal to the bc plane, 5.73 along b and 97 along c, with a harmonic mean of 6.34. Their density-of-states mass, with all bands and valleys, is 7.03 mₑ. At the edge's own wavevector, the next band of its spin lies 1.24 eV lower. Among the states within 0.1 eV of the edge, that vertical distance falls to about 1.05 eV.", "The gap of these bands, 0.85 eV, is well under HSE06's, 2.21, but HSE06 can overstate the gaps of such compounds, so either may be the nearer.", "The magnetic cell is twice as large as the crystal's primitive cell. That folds the bands, so the next band can be the same one, brought from another wavevector.", "The remaining notes are on the crystal's structure and ground state.", "The crystal's relaxation moved far from the starting structure.", "The crystal lies 78 meV per atom above another structure of this formula, one from the Materials Project in space group Iba2.", "In rougher runs, whose k-points may differ, another magnetic order lies only 3.5 meV per magnetic atom above the one that is given, and has a gap in r²SCAN+U that is about 0.5 eV narrower."], "on_the_method": {"known_error": "We have no test on magnets or on bands as narrow as its electrons' and holes', whose masses depend strongly on the functional and the U, and whose real carriers often hop as small polarons."}}, "run_times": {"this_property": ["r²SCAN+U single point with band energies, 5 runs (24 atoms, 90 k-points, spin-polarised): from 42 s (bands at 50 k-points) to 3.0 min (bands at 320 k-points) on 16 vCPUs (AMD EPYC), summing to 10 min.", "BoltzTraP2, band interpolation and Boltzmann transport (24 atoms, 8 bands, 347 irreducible k-points): 4 s on 4 vCPUs (Intel Xeon).", "Together these used 2.7 vCPU-hours."]}}